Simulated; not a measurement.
{"formula": "MgAu6Zn8", "space_group": "R-3", "property": "optical response and colour of a metal", "method": {"name": "r²SCAN", "program": "dft", "known_error": "In our tests on 21 metals, its reflectance near 633 nm missed the measured one by 4 percentage points in the median, but by 19 to 28 in copper, TiN and AuAl₂, and in an earlier test by 38 in VN."}, "notes": ["The spectrum is that of independent particles, without local fields or spin–orbit coupling. The free electrons' damping isn't calculated, but taken as 0.1 eV. The transitions between bands are smeared by 0.1 eV, and their lifetimes, which would smooth peaks and dips, are left out.", "A reflectance is a flat surface's at normal incidence, and the colour is that of its mirror reflection in daylight. They and ε are means over polarisations. The film is free-standing and has that mean ε, and the sunlight is AM1.5G. The sphere is far smaller than the wavelength, and a value for a range is a mean over photon energy. The dip is the lowest clear local minimum from 390 to 750 nm, and its place is only rough.", "r²SCAN puts the filled d bands of Au too high, so any transitions from them begin too low, in a true metal by some tenths of an eV.", "The lowest plasmon is taken as the first energy at which ε₁ rises through zero with an ε₂ under 2, or under 5 if that zero is sharp."], "values": {"unscreened_plasma_energy_of_free_electrons_eV": 6.51, "least_unscreened_plasma_energy_over_polarisations_eV": 6.44, "polarisation_of_plasmon_and_onset": "none, as they are those of the mean ε", "lowest_plasmon_eV": null, "interband_onset_eV": null, "reflectance_percent": {"450 nm": 63, "550 nm": 59, "633 nm": 59, "650 nm": 60}, "permittivity_at_633_nm": {"ε1": -5.9, "ε2": 15}, "dip_in_reflectance": {"wavelength_nm": 500, "reflectance_percent": 58}, "interband_ε2": {"0.5 eV": 56, "0.75 eV": 30, "1 eV": 21, "1.25 eV": 15, "1.5 eV": 13, "2 eV": 15, "3 eV": 10, "5 eV": 4.0}, "plasmonic_quality_−ε1/ε2_at_633_nm": 0.41, "colour_CIELAB": {"L*": 81, "a*": 2, "b*": -3, "C*": 3}, "sunlight_absorbed_by_an_opaque_piece_percent": 28, "daylight_through_a_10_nm_film_percent": 27, "width_of_hyperbolic_range_eV": 0.0, "absorption_of_a_small_sphere_in_water_um2_per_um3": {"400 to 700 nm": 18, "700 to 1350 nm": 4.1}, "mean_interband_ε2_from_800_to_2500_nm": 24}, "structure": {"cell": {"a": 7.54, "c": 15.941}, "sites": [["Mg", "3a", 0, 0, 0], ["Au", "18f", 0.002, 0.341, 0.0555], ["Zn", "6c", 0, 0, 0.3314], ["Zn", "18f", 0.0007, 0.3255, 0.8816]], "relaxed_in": "r²SCAN", "starting_structure": "a calculated one from the Alexandria database"}, "ground_state": {"method": "r²SCAN", "program": "dft", "energy_above_hull_meV_per_atom": 13, "magnetic_order": "none"}, "notes_on_the_results": {"notes": ["The free electrons' plasma energy is 6.51 eV (6.4 across c and 6.7 along c). The mean ε₁ first rises through zero at 7.70 eV, but with an ε₂ of 2.3 that is too damped to count as a plasmon. With such a loss a zero counts only if its width is under a fifth of its energy, and this one's width is 6.28 eV. The mean ε has no plasmon up to 22 eV.", "Up to 8 eV, the mean ε₂ of the transitions between bands has a local peak of 15 at 2.2 eV. It is already over 1 at 0.3 eV, the lowest energy that is looked at, so no onset is given.", "The absorption of a small sphere of it in water has no strong, clear peak between 0.5 and 5 eV, but rises to 133 μm² per μm³ by 5 eV. The sphere's plasmon needs ε₁ near −3.5 and a small ε₂.", "From 7.49 eV to 7.74 eV, ε₁ is negative for one polarisation and positive for another. But to count as hyperbolic it has to be larger in size than ε₂ in both, and no such range is 0.05 eV wide. Within that stretch it comes nearest at 7.67 eV, where ε is −0.07 + 2.2i across c and 0.08 + 2.4i along c."]}, "run_times": {"this_property": ["r²SCAN single point with independent-particle optics (15 atoms, 324 k-points, 190 bands, k·p interpolation between the k-points): 37 s on 16 vCPUs (AMD EPYC)."]}}